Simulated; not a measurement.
{"formula": "Mn2ZnAl", "space_group": "P4/mmm", "property": "magnetic ground state among collinear orders", "method": {"name": "r²SCAN", "program": "our DFT code", "known_error": "On metals of V to Ni other than oxides and halides in our tests, it told rightly whether a magnet has a net moment or is an antiferromagnet in 82 of 96, made strong magnets' net moments 14% too large on average, and gave moments to 13 of 22 that have no magnetic order. Its competing phases and elements may have used any of our builds. Put on one zero, their energies agreed within 0.13 meV per atom in nine of ten, but about one magnetic run in fifty ended in another state."}, "notes": ["The moments are spins alone, and a site's is that within a sphere whose radius is about 0.4 of its atom's shortest bond.", "Plain r²SCAN's moments in the antiferromagnetic metals that we tested were about right where the measured ones are large, but 1 to 2 μB too high where those are about 2 μB or less. Plain r²SCAN also gives moments, small or large, to many metals that have no magnetic order.", "r²SCAN's large moments on Mn made several metals' volumes over 5% too large in our tests."], "caution": "Some of these results are doubtful; see the notes after them.", "values": {"magnetic_order": "antiferromagnetic", "kind_of_order_is_decided_in_this_method": true, "net_moment_μB_per_formula_unit": 0.0, "site_moments_μB": {"Mn": [3.51, -3.51]}, "list_of_orders": [{"order": "the ground state's order (spins opposed in half of the Mn–Mn pairs at 2.72 Å, all at 3.69 Å and half at 3.85 Å)", "energy_meV_per_magnetic_atom": -13.2}, {"order": "parallel spins", "energy_meV_per_magnetic_atom": 0}, {"order": "spins opposed in none of the Mn–Mn pairs at 2.72 Å, all at 3.69 Å and none at 3.85 Å", "energy_meV_per_magnetic_atom": 40}, {"order": "spins opposed in half of the Mn–Mn pairs at 2.72 Å, none at 3.69 Å and half at 3.85 Å", "energy_meV_per_magnetic_atom": 45}, {"order": "spins opposed in all of the Mn–Mn pairs at 2.72 Å, none at 3.69 Å and none at 3.85 Å", "energy_meV_per_magnetic_atom": 98}]}, "structure": {"cell": {"a": 3.949, "c": 3.62}, "sites": [["Mn", "2e", 0, 0.5, 0.5], ["Zn", "1a", 0, 0, 0], ["Al", "1c", 0.5, 0.5, 0]], "relaxed_in": "r²SCAN", "starting_structure": "a calculated one from the Alexandria database"}, "ground_state": {"method": "r²SCAN", "program": "our DFT code", "energy_above_hull_meV_per_atom": 23}, "repeats": [{"of": "relaxation and ground state", "report": ["VASP relaxed Mn₂ZnAl again in r²SCAN, from our DFT code's structure but with its own starting spins, with VASP's own PAW files and energies of the elements. Our DFT code's values are in brackets.", "It has space group P4/mmm, with a = 3.958 Å (3.949 Å), c = 3.608 Å (3.620 Å).", "Formation energy: −0.194 eV per atom (−0.195).", "Volume: 14.13 Å³ per atom (14.11).", "Gap: 0.00 eV (0.00).", "Net moment: 0.00 μB per formula unit (0.00).", "Largest site moment: 3.52 μB (3.51).", "Magnetism: antiferromagnetic, with no net moment. Spins are opposed in half of the Mn–Mn pairs at 2.80 Å and in all at 3.61 Å. The moments within atomic spheres, whose radii are about 0.4 of each atom's shortest bond and so grow with it, are Mn ±3.52 μB.", "This is the lowest state found from nine collinear starts. On the structure relaxed from parallel spins, rougher runs with fewer k-points give the states these energies in meV per Mn, by the share of Mn–Mn pairs that are opposed: this order (half at 2.72 Å, all at 3.70 Å and half at 3.85 Å), −12.0; parallel, 0; half at 2.72 Å, none at 3.70 Å and half at 3.85 Å, +37; none at 2.72 Å, all at 3.70 Å and none at 3.85 Å, +38; all at 2.72 Å, none at 3.70 Å and none at 3.85 Å, +93. With each relaxed and with the full k-points, this state lies 31 meV per Mn below parallel spins. The list leaves out further states, from +82 up.", "This order ends lower than in the list, after a relaxation that strains the crystal by up to 2.8%."], "run_times": {"this_calculation": ["VASP, r²SCAN single point, 13 runs (spin-polarised): from 37 s (4 atoms, 5×5×5 k-mesh, light settings) to 21 min (16 atoms, 160 k-points, light settings) on 4 vCPUs, summing to 84 min.", "VASP, r²SCAN single point, 3 runs (16 atoms, spin-polarised): from 6.6 min (192 k-points, light settings) to 29 min (500 k-points) on 16 vCPUs, summing to 45 min.", "The learned potential PET-OMat, finite-difference Hessian to precondition DFT's relaxation, 8 runs: from 7 s (4 atoms) to 14 s (8 atoms) on 4 vCPUs (AMD EPYC), summing to 91 s.", "VASP, r²SCAN relaxation, 8 runs (spin-polarised): from 4.3 min (4 atoms, 1,960 k-points, 3 steps) to 36 min (16 atoms, 5×5×5 k-mesh, 4 steps) on 16 vCPUs, summing to 1.9 h.", "VASP, r²SCAN single point with band energies (16 atoms, 500 k-points, bands at 59 k-points, spin-polarised): 61 min on 16 vCPUs (AMD EPYC).", "Together these used 64 vCPU-hours."]}}], "notes_on_the_results": {"notes": ["By their coarse meshes of k-points, the list's energies can be several meV off.", "Spins are opposed in half of the Mn–Mn pairs at 2.79 Å and in all at 3.62 Å.", "This is the lowest state found from nine collinear starts. The list's distances and energies, per Mn, are from rougher runs with fewer k-points, on the structure relaxed from parallel spins. With the two compared states relaxed and with the full k-points, this state lies 28 meV per Mn below parallel spins. The list leaves out further states, from +87 up.", "This order ends lower than in the list, after a relaxation that strains the crystal by up to 2.6%."]}}